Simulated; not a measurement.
{"formula": "Tl2RuCl6", "space_group": "I4/mmm", "property": "electric field gradients and quadrupole couplings", "method": {"name": "r²SCAN+rVV10", "program": "dft", "known_error": "In our tests on 74 crystals, none a known magnet or with a U, 83 quadrupole couplings lay typically 10% from the measured ones, but small ones can be far off, and in four salts with nearly degenerate d orbitals Fe's Mössbauer splittings were mostly 1.6 to 3 times too large."}, "notes": ["The gradients are for atoms at rest. Vzz is the tensor's principal value of largest size. A coupling is the size of eQVzz/h, for the isotope's tabulated quadrupole moment Q (Stone, IAEA, INDC(NDS)-0833, 2021). A site's number counts its element's sites in the structure's order.", "Spin–orbit coupling is left out, which can move the gradients at and beside Tl. In our tests it moved some heavy elements' by next to nothing, and Bi's in Bi₂Se₃ by over half.", "We haven't compared a gradient at Tl with measurement, so the known error doesn't cover it.", "The gradients are those of the magnetic state, whose order, uneven filling of the orbitals or slight distortion can give a site a gradient or an asymmetry that the structure's symmetry forbids. Where it makes a site's atoms differ, the largest is given. An NQR line leaves out the hyperfine field of that order, which would split it.", "The remaining notes are on the crystal's structure and ground state.", "Without a U, the gap in r²SCAN+rVV10 of a compound with moments on an open d shell can be several times too narrow.", "The magnetic orders were compared without spin–orbit coupling, which is strong on Ru, and can change which is lowest.", "r²SCAN+rVV10 can choose the wrong magnetic order, or give one to a crystal that really has none."], "caution": "The crystal's structure or ground state is in some doubt; see the notes after the results.", "structure": {"cell": {"a": 6.977, "c": 9.277}, "sites": [["Tl", "4d", 0, 0.5, 0.25], ["Ru", "2a", 0, 0, 0], ["Cl", "4e", 0, 0, 0.2476], ["Cl", "8h", 0.2378, 0.2378, 0]], "relaxed_in": "r²SCAN+rVV10", "starting_structure": "a calculated one, made by putting other elements into a structure from the Materials Project or the Crystallography Open Database and relaxing it with the learned potential PET-OMat"}, "values": {"sites": {"Tl": {"Vzz_1e21_V_per_m2": -2.57, "asymmetry": 0.0}, "Ru": {"Vzz_1e21_V_per_m2": 19.2, "asymmetry": 0.0, "isotope": "101Ru", "quadrupole_coupling_size_MHz": 213, "highest_NQR_line_MHz": 63.9}, "Cl1": {"Vzz_1e21_V_per_m2": 14.7, "asymmetry": 0.0, "Vzz_axis": "along c (towards a neighbouring Ru)", "isotope": "35Cl", "quadrupole_coupling_size_MHz": 29.1, "highest_NQR_line_MHz": 14.5}, "Cl2": {"Vzz_1e21_V_per_m2": 15.8, "asymmetry": 0.3, "Vzz_axis": "at right angles to c (towards a neighbouring Ru)", "isotope": "35Cl", "quadrupole_coupling_size_MHz": 31.1, "highest_NQR_line_MHz": 15.8}}}, "ground_state": {"method": "r²SCAN+rVV10", "program": "dft", "energy_above_hull_meV_per_atom": 0, "magnetic_order": "antiferromagnetic"}, "notes_on_the_results": {"notes": ["By Löwdin's projections, Cl1's p orbital along the axis of Vzz holds 1.61 electrons, and the two across it 1.84 each on average; Cl2's p orbital along the axis of Vzz holds 1.62 electrons, and the two across it 1.86 each on average. These counts move charge from anions to cations, so they compare only between sites with like neighbours, and to about 0.03 electron. In our tests such counts followed large changes of a gradient, but not always those of about 10%.", "The remaining notes are on the crystal's structure and ground state.", "The crystal's relaxation began in space group Fm-3m with 9 atoms in the primitive cell, and didn't keep that symmetry.", "Against the structure on which the magnetic orders were first compared, the lowest one's relaxation strains the crystal by up to 3.7% and shifts atoms by up to 0.06 Å."]}, "run_times": {"this_property": ["r²SCAN+rVV10 single point with electric field gradients (18 atoms, 96 k-points, spin-polarised): 20 s on 16 vCPUs (AMD EPYC).", "r²SCAN+rVV10 single point (18 atoms, 96 k-points, spin-polarised): 30 s on 16 vCPUs (AMD EPYC).", "Together these used 13 vCPU-minutes."]}}